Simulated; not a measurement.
{"film": "amorphous InGaZnO₄ (cooled at 3 K/ps)", "defect": "an oxygen vacancy", "method": "Plane-wave PAW DFT in VASP 6.6.1, with the potentials In_d, Ga_d_GW, Zn, O and H, at 450 eV, in a periodic amorphous cell of about 72 metal atoms, made self-consistent at the one k-point (¼, ¼, ¼). Each run begins with a rough one in PBEsol, which in a charged cell gives a BRMIX warning, as it starts from neutral atoms. Every run is a single point at a structure that r²SCAN relaxed in our DFT code, in a cell that a learned potential had quenched. A defect's structure is a minimum from a search about one site. It needn't be the lowest there, nor its charge the stable one. The cell has one defect for about 100 O, and a uniform background cancels any charge. Its O are matched to the perfect film's by the least movement, which also names any vacant site, and a distance from the defect is from the nearest of that site and its H. r²SCAN and LAK are meta-GGAs, and HSE06 is a screened hybrid. A hyperfine coupling, as ESR or ENDOR sees it, is between the cell's one unpaired electron and a nucleus, with the atoms at rest, scalar relativity and no spin–orbit coupling. It has an isotropic (Fermi contact) part and a dipolar one, and its principal values include both. The core's polarisation is included for O, and left out for the metals. The nuclear g-factors are 5.586 for ¹H, −0.758 for ¹⁷O, 1.231 for ¹¹⁵In, 1.344 for ⁶⁹Ga and 0.350 for ⁶⁷Zn, from PySCF's table. An atom's spin is that within its own sphere, so the atoms' spins add up to less than one, and H's small sphere holds only about 37% of a neutral H atom's. The spread is the share of the atoms over which the spin lies, by the participation ratio of their spins' sizes. The pattern's standard deviation is that in field of all the ESR lines together, resolved splittings included, from the couplings of all the cell's In, Ga and H, taken as those isotopes, over all directions, at a g of 2 and in a much greater field. It isn't one line's width, and where one nucleus gives most of it, ESR may see separate lines. In, Ga and Zn count as bonded to O within 2.65, 2.35 and 2.5 Å, and to H within 2.45, 2.2 and 2.25, and H to O within 1.3.", "film's_making": "The film is modelled by 8 cubic, periodic and stoichiometric cells of 168 atoms, with no surface and no hydrogen of their own. A learned potential cooled each from a melt, at 3 K/ps from 1,900 to 700 K, at no pressure. r²SCAN relaxed the cells to zero pressure, though a cube keeps a shear stress of about 1 GPa, and aged them: it put a vacancy (neutral, and +2) or a proton at each O, or a hydride beside each metal atom, relaxed, undid that and relaxed again, and kept any form that was over 0.04 eV lower with no O–O or metal–metal bond. A wider search can still find lower ones. A sputtered or ALD film isn't made so, and its structure may differ.", "known_errors": "Such a form is almost never the stable one, and many sites have none. Of about 2,100, 99% lay over the mean of the two neighbouring charges in HSE06, and a neutral H atom by 1.7 to 3.2 eV. In eight small radicals in r²SCAN, each element's largest principal values were on average within 3% of those of PySCF with all electrons. In another, whose spin lies in a p orbital of O, r²SCAN's isotropic part there was 50% too large, and HSE06's 4%. At a Zn with spin in its d shell, the core's term that is left out can exceed the isotropic coupling. In six defects' cells in r²SCAN, four k-points moved the largest isotropic coupling by at most 3%, though in three the gap closed, so a larger cell, which wasn't tried, might not hold the electron so. LAK's and HSE06's values are at r²SCAN's structure, and would differ at their own. No second code has repeated a film.", "lab_check": "Against the largest principal values at ten nuclei, of interstitial Zn in ZnSe, H in CaF₂, muonium in MgO and the radicals ZnH, GaO and InO, HSE06's median miss was 5%, with eight within 30%, which passes our bars of 15% and three quarters. r²SCAN's was 5%, and LAK's 6%. But the only Ga and In among them, in GaO and InO, were 46 and 68% too small in HSE06, 30 and 44% in r²SCAN, and 10 and 12% in LAK. We found no measured coupling of a vacancy, or in a film.", "series": "Hyperfine couplings: oxygen vacancies in amorphous InGaZnO₄ (cooled at 3 K/ps)", "cell": {"name": "cell 8, site 93", "atoms_with_no_defect": "In24 Ga24 Zn24 O96", "side_Å": 12.8, "film's_density_g/cm³": 5.88}, "charge": "+1", "metals_about_the_vacant_site_in_the_perfect_film": "In2GaZn", "about_this_form": ["A wider search in r²SCAN has since found a lower form at this site and charge."], "electrons": "one more than O²⁻, OH⁻, H⁻ and H₂ need", "spin's_spread": {"r²SCAN": 0.072, "LAK": 0.07, "HSE06": 0.065}, "atom_with_the_most_spin_in_its_sphere": {"r²SCAN": "Ga 41", "LAK": "Ga 41", "HSE06": "Ga 41"}, "nuclei,_which_are_any_H_and_the_atoms_with_the_most_spin_or_contact_density": [{"nucleus": "⁶⁹Ga of atom 41", "neighbours": "O at 1.79, 1.80 and 1.87 Å; nearest metal Zn at 2.87 Å", "from_the_defect_Å": 1.6, "in_the_perfect_film": "O at 1.78, 1.82, 1.85 and 1.89 Å; nearest metal Zn at 3.01 Å", "moved_from_there_Å": 0.28, "spin_in_s,_p_and_d": {"r²SCAN": "0.030 0.070 0.015", "LAK": "0.031 0.072 0.014", "HSE06": "0.031 0.074 0.016"}, "isotropic_coupling_MHz": {"r²SCAN": 542, "LAK": 553, "HSE06": 554}, "principal_values_MHz": {"r²SCAN": [489, 494, 642], "LAK": [496, 500, 664], "HSE06": [499, 503, 660]}}, {"nucleus": "¹⁷O of atom 139", "neighbours_(and_how_many_O_each_metal_has)": "Ga at 1.79 Å (3 O), In at 2.08 Å (6 O), Zn at 2.30 Å (5 O)", "from_the_defect_Å": 3.08, "in_the_perfect_film": "Ga at 1.78 Å (4 O), In at 2.04 Å (6 O)", "moved_from_there_Å": 0.51, "spin_in_s,_p_and_d": {"r²SCAN": "0.001 0.072 0.000", "LAK": "0.002 0.072 0.000", "HSE06": "0.002 0.072 0.000"}, "isotropic_coupling_MHz": {"r²SCAN": -10.6, "HSE06": -7.2}, "principal_values_MHz": {"r²SCAN": [3.4, 4.0, -39.3], "LAK": [0.2, -0.3, -40.5], "HSE06": [6.7, 7.5, -35.9]}}, {"nucleus": "¹⁷O of atom 161", "neighbours_(and_how_many_O_each_metal_has)": "Ga at 1.80 Å (3 O), Ga at 1.87 Å (4 O), In at 2.37 Å (5 O)", "from_the_defect_Å": 2.24, "in_the_perfect_film": "Ga at 1.82 Å (4 O), Ga at 1.85 Å (4 O), In at 2.29 Å (6 O)", "moved_from_there_Å": 1.24, "spin_in_s,_p_and_d": {"r²SCAN": "0.004 0.060 0.000", "LAK": "0.005 0.061 0.000", "HSE06": "0.005 0.058 0.000"}, "isotropic_coupling_MHz": {"r²SCAN": -37.0, "LAK": -39.7, "HSE06": -36.9}, "principal_values_MHz": {"r²SCAN": [-24.7, -25.1, -61.0], "LAK": [-28.1, -28.3, -62.8], "HSE06": [-24.6, -25.2, -60.8]}}, {"nucleus": "⁶⁷Zn of atom 61", "neighbours": "O at 1.85, 1.91 and 2.00 Å; nearest metal Ga at 2.87 Å", "from_the_defect_Å": 1.99, "in_the_perfect_film": "O at 1.88, 1.94, 1.96 and 2.01 Å; nearest metal Zn at 2.89 Å", "moved_from_there_Å": 0.05, "spin_in_s,_p_and_d": {"r²SCAN": "0.010 0.033 0.021", "LAK": "0.008 0.034 0.020", "HSE06": "0.012 0.035 0.017"}, "isotropic_coupling_MHz": {"r²SCAN": 40.1, "LAK": 33.0, "HSE06": 45.8}, "principal_values_MHz": {"r²SCAN": [29.4, 35.9, 55.0], "LAK": [21.9, 28.2, 49.0], "HSE06": [35.7, 40.8, 60.9]}}, {"nucleus": "¹¹⁵In of atom 15", "neighbours": "O at 2.05, 2.07, 2.10 and 2.20 Å; nearest metal Ga at 2.98 Å", "from_the_defect_Å": 2.12, "in_the_perfect_film": "O at 2.07, 2.09, 2.09, 2.16 and 2.26 Å; nearest metal Zn at 3.21 Å", "moved_from_there_Å": 0.13, "spin_in_s,_p_and_d": {"r²SCAN": "0.013 0.025 0.013", "LAK": "0.011 0.028 0.012", "HSE06": "0.017 0.028 0.013"}, "isotropic_coupling_MHz": {"r²SCAN": 375, "LAK": 313, "HSE06": 440}, "principal_values_MHz": {"r²SCAN": [340, 346, 440], "LAK": [276, 279, 384], "HSE06": [402, 405, 514]}}, {"nucleus": "¹¹⁵In of atom 1", "neighbours": "O at 2.08, 2.10, 2.14, 2.22, 2.37 and 2.48 Å; nearest metal Zn at 3.13 Å", "from_the_defect_Å": 4.07, "in_the_perfect_film": "O at 2.04, 2.11, 2.15, 2.20, 2.39 and 2.54 Å; nearest metal Zn at 3.14 Å", "moved_from_there_Å": 0.05, "spin_in_s,_p_and_d": {"r²SCAN": "-0.002 -0.001 0.000", "LAK": "-0.002 -0.002 0.000", "HSE06": "-0.002 -0.001 0.000"}, "isotropic_coupling_MHz": {"r²SCAN": -43.6, "LAK": -45.9, "HSE06": -44.2}, "principal_values_MHz": {"r²SCAN": [-43.1, -43.4, -44.2], "LAK": [-45.3, -45.6, -46.7], "HSE06": [-43.7, -44.0, -44.9]}}], "ESR_pattern's_standard_deviation_mT": {"whole": {"r²SCAN": 45.0, "LAK": 40.0, "HSE06": 51.0}, "without_the_nucleus_that_adds_most": {"r²SCAN": 22.7, "LAK": 23.2, "HSE06": 23.1}}, "run_times": ["r²SCAN single point with spin, and hyperfine couplings, in VASP (167 atoms): 1,507 s on 16 vCPUs (Intel Xeon).", "LAK single point with spin, and hyperfine couplings, in VASP (167 atoms): 3,174 s on 16 vCPUs (AMD EPYC).", "HSE06 single point with spin, and hyperfine couplings, in VASP (167 atoms): 3,922 s on 32 vCPUs (Intel Xeon)."]}